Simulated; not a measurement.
{"formula": "Y3HfSb4", "space_group": "P2/c", "property": "orbital make-up of the electronic states", "method": {"name": "r²SCAN+rVV10, with Löwdin's projections of the states", "program": "our DFT code", "known_error": "In our tests on 61 crystals, our DFT code and VASP agreed within 0.05 eV on a centre and 1 point on a share nine times in ten, but another choice of orbitals often changes a share by 10 to 60% of itself, and typically moves a centre by 0.1 eV, or by 0.3 for an early metal's d and 0.7 for a metal's p."}, "notes": ["Our DFT code projects the states on free atoms' orbitals, made orthogonal by Löwdin's method, and our own script averages over energy, so counts and shares are approximate.", "A shell's centre is the mean energy of the middle 80% of its filled states, over all its element's atoms, and its marks are the means around their 10% and 90% points. Its count includes its share of the bonds, so a formally empty shell has one too.", "Energies are from the Fermi level, and states are counted down to −17 eV. A shell may have gaps between its marks, so its centre is a mean and needn't be a level. Weight in a distant band can pull a mark far out, and the centre too.", "Densities of states are of both spins, and are converged to about 5%, except beside narrow peaks and in dips. Those at the Fermi level are averaged over about 0.1 eV, so beside a steep edge they take in its tail.", "The rest of the states lies in shells that aren't named, such as most elements' outer s, or in no orbital, as between the atoms. Most metals' empty p shells aren't projected on, so their neighbours' counts and shares take in part of that weight.", "The d shell of Y is wide enough to take in part of the neighbours' states, so its weight in the filled states and at the Fermi level can be too high.", "These states are calculated without spin–orbit coupling, which would split Hf 5d and Sb 5p."], "values": {"filled_shells": {"Y 4d": {"electrons_per_atom": 2.1, "centre_eV": null, "lower_mark_eV": null, "upper_mark_eV": -1.1}, "Hf 5d": {"electrons_per_atom": 2.9, "centre_eV": -3.03, "lower_mark_eV": null, "upper_mark_eV": -1.0}, "Sb 5s": {"electrons_per_atom": 1.5, "centre_eV": -9.83, "lower_mark_eV": -10.5, "upper_mark_eV": -8.7}, "Sb 5p": {"electrons_per_atom": 3.9, "centre_eV": -3.01, "lower_mark_eV": -4.5, "upper_mark_eV": -1.7}}, "states_at_the_fermi_level_per_eV_per_atom": 0.27, "mean_states_per_eV_per_atom_in_ranges_from_the_fermi_level": {"−1.5 to 0 eV": 0.17, "−0.3 to 0 eV": 0.23, "0 to 0.3 eV": 0.37, "0 to 1.5 eV": 0.6}, "shares_at_the_fermi_level_percent": {"Y 4d": 46, "Hf 5d": 31, "Sb 5p": 16, "Sb 5s": 1, "the rest": 6}, "states_at_the_fermi_level_per_eV_per_atom_of_its_element": {"Y 4d": 0.33, "Hf 5d": 0.69, "Sb 5s": 0.003, "Sb 5p": 0.09}}, "structure": {"cell": {"a": 7.44, "b": 8.578, "c": 7.418, "beta": 109.54}, "sites": [["Y", "2e", 0, 0.125, 0.25], ["Y", "2e", 0, 0.6254, 0.25], ["Y", "2f", 0.5, 0.3746, 0.25], ["Hf", "2f", 0.5, 0.8745, 0.25], ["Sb", "4g", 0.2563, 0.3679, 0.5069], ["Sb", "4g", 0.2632, 0.1179, 0.9997]], "relaxed_in": "r²SCAN+rVV10", "starting_structure": "a calculated one from the Alexandria database"}, "ground_state": {"method": "r²SCAN+rVV10", "program": "our DFT code", "energy_above_hull_meV_per_atom": 46, "magnetic_order": "none"}, "notes_on_the_results": {"notes": ["Part of Y 4d lies far down, among the s bands, which pull its lower mark down to −8.3 eV, and can pull its centre too, which comes out at −3.07 eV, so neither is given as a value.", "Part of Hf 5d lies far down, among the s bands, which pull its lower mark down to −7.4 eV, so that isn't given as a value.", "Within 1.5 eV of the Fermi level the density of states, per eV and atom and averaged over about 0.1 eV, is highest (1.09) at the upper end of that range. Within 1.5 eV of the Fermi level it is lowest (0.12) at −0.85 eV."]}, "run_times": {"this_property": ["Our DFT code, r²SCAN+rVV10 single point with density of states (16 atoms, 100 k-points, 800-point k-mesh for the density of states): 2.9 min on 16 vCPUs (Intel Xeon)."]}}